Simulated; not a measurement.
{"formula": "C6H4Cl2N2NiO", "space_group": "P2/c", "property": "one free layer's structure and bands, and the energy to peel it off the crystal", "method": {"name": "r²SCAN+rVV10, with HSE06 for the gap that is marked so", "program": "dft", "known_error": "Layers with moments or a Hubbard U are all but untested against measurement, and in our tests of r²SCAN+rVV10 on others its exfoliation energies lay within the wide scatter of measurements for three crystals and 35% under the one measurement for a fourth, the gaps of 11 monolayers were on average a fifth narrower than tunnelling spectra give on a substrate (which itself narrows them), and the ionisation energies of three dichalcogenides were within 0.15 eV of the usual values on a substrate, so that with the narrow gaps their affinities came out 0.4 to 0.6 eV too large, while wide-gap BN's ionisation energy was 1.5 eV too small. Those tests were all without HSE06."}, "notes": ["Here k is in the reciprocal vectors of the layer's cell.", "The layer's values leave out spin–orbit coupling.", "The free layer keeps the order of spins that it has within the crystal, and no other was tried.", "The shortest contact between the crystal's layers is H–H.", "The layer was relaxed with about 14 Å of vacuum between its images, keeping its symmetry, and wasn't tested for distortions or unstable vibrations. Its cell is converged to about 0.3% by its stress, with any steps made between relaxations in fixed cells.", "The space group and the ground state are the bulk crystal's, as are the sizes of the errors in the later notes, though their warnings about the method hold for the layer too.", "The remaining notes are on the crystal's structure and ground state.", "Without a U, the gap in r²SCAN+rVV10 of a compound with moments on an open d shell can be several times too narrow.", "r²SCAN+rVV10 can choose the wrong magnetic order, or give one to a crystal that really has none."], "caution": "Some of these results are doubtful; see the notes after them.", "values": {"exfoliation_energy_meV_per_Å2": 22.6, "exfoliation_energy_meV_per_atom": 29, "layer_band_gap_eV": 1.05, "layer_gap_is_direct": false, "layer_least_direct_gap_eV": 1.31, "layer_valence_top_at": "Γ", "layer_conduction_bottom_at": "k = (0.5, 0)", "layer_band_gap_hse06_eV": 2.03, "layer_ionisation_energy_eV": 4.51, "layer_electron_affinity_eV": 3.46, "layer_magnetic_order": "antiferromagnetic", "layer_thickness_between_outermost_nuclei_Å": 11.0, "layer_strain_when_freed_percent": {"least": -4.2, "greatest": 4.7}, "layer_spacing_in_the_crystal_Å": 8.86, "shortest_contact_between_layers_Å": 2.34}, "structure": {"free_layer": {"layer_group_in_its_standard_setting": "p112/a", "cell": {"a": 3.501, "b": 11.794, "gamma": 90.16}, "columns": ["element", "x", "y", "height_Å", "moment_within_its_sphere_μB"], "atoms": [["Ni", 0.0, 0.0, 0.0, 1.58], ["Ni", 0.0, 0.5, 0.0, -1.58], ["C", 0.0006, 0.1894, -4.543, 0.0], ["C", 0.9994, 0.3106, -4.543, 0.0], ["C", 0.0012, 0.1269, -3.396, 0.0], ["C", 0.9988, 0.3731, -3.396, 0.0], ["C", 0.0007, 0.1894, -2.19, 0.0], ["C", 0.9993, 0.3106, -2.19, 0.0], ["C", 0.0007, 0.6894, 2.19, 0.0], ["C", 0.9993, 0.8106, 2.19, 0.0], ["C", 0.0012, 0.6269, 3.396, 0.0], ["C", 0.9988, 0.8731, 3.396, 0.0], ["C", 0.0006, 0.6894, 4.543, 0.0], ["C", 0.9994, 0.8106, 4.543, 0.0], ["O", 0.0, 0.25, -0.165, 0.0], ["O", 0.0, 0.75, 0.165, 0.0], ["N", 0.001, 0.1551, -0.929, 0.04], ["N", 0.999, 0.3449, -0.929, -0.04], ["N", 0.001, 0.6551, 0.929, -0.04], ["N", 0.999, 0.8449, 0.929, 0.04], ["H", 0.0011, 0.1459, -5.498, 0.0], ["H", 0.9989, 0.3541, -5.498, 0.0], ["H", 0.0019, 0.0353, -3.376, 0.0], ["H", 0.9981, 0.4647, -3.376, 0.0], ["H", 0.0019, 0.5353, 3.376, 0.0], ["H", 0.9981, 0.9647, 3.376, 0.0], ["H", 0.0011, 0.6459, 5.498, 0.0], ["H", 0.9989, 0.8541, 5.498, 0.0], ["Cl", 0.4994, 0.9379, -1.462, 0.13], ["Cl", 0.5006, 0.5621, -1.462, -0.13], ["Cl", 0.4994, 0.4379, 1.462, -0.13], ["Cl", 0.5006, 0.0621, 1.462, 0.13]], "relaxed_in": "r²SCAN+rVV10"}, "bulk_crystal": {"cell": {"a": 3.496, "b": 8.856, "c": 11.833, "beta": 95.26}, "sites": [["Ni", "2a", 0, 0, 0], ["C", "4g", 0.0283, 0.249, 0.1908], ["C", "4g", 0.0378, 0.4847, 0.6917], ["C", "4g", 0.0674, 0.3854, 0.131], ["O", "2e", 0, 0.02, 0.25], ["N", "4g", 0.0391, 0.1066, 0.157], ["H", "4g", 0.072, 0.3763, 0.6514], ["H", "4g", 0.1258, 0.3835, 0.043], ["Cl", "4g", 0.4848, 0.1646, 0.9375]], "relaxed_in": "r²SCAN+rVV10", "starting_structure": "a measured one from the Crystallography Open Database"}}, "ground_state": {"method": "r²SCAN+rVV10", "program": "dft", "energy_above_hull_meV_per_atom": 385, "magnetic_order": "antiferromagnetic"}, "notes_on_the_results": {"notes": ["Where the edges lie is less sure than the gap, since other valleys may come close.", "In HSE06, by the DFT code, at the same positions and without spin–orbit coupling, the layer's gap is 2.03 eV. The crystal's gap in HSE06 is 2.46 eV."]}, "run_times": {"this_property": ["r²SCAN+rVV10 single point, 9 runs (32 atoms, spin-polarised): from 13 s (42 k-points) to 20 s (14 k-points, cell with vacuum) on 16 vCPUs (AMD EPYC), summing to 2.5 min.", "r²SCAN+rVV10 relaxation in a fixed cell, 10 runs (32 atoms, spin-polarised): from 22 s (14 k-points, cell with vacuum, 5 steps) to 41 s (14 k-points, cell with vacuum, 7 steps) on 16 vCPUs (AMD EPYC), summing to 5.2 min.", "r²SCAN+rVV10 single point with band energies, 2 runs (32 atoms, 14 k-points, spin-polarised, cell with vacuum): 32 s (bands at 30 k-points) and 39 s (bands at 41 k-points) on 16 vCPUs (AMD EPYC).", "HSE06 single point with band energies (32 atoms, 10 k-points, bands at 4 k-points, spin-polarised, cell with vacuum): 59 s on 32 vCPUs (AMD EPYC).", "HSE06 single point with band energies (32 atoms, 24 k-points, bands at 3 k-points, spin-polarised): 79 s on 16 vCPUs (AMD EPYC).", "Together these used 3.2 vCPU-hours."]}}